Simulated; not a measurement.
{"formula": "Mg3Mo2Al18", "space_group": "Fd-3m", "property": "plasma frequency and Fermi velocity", "method": {"name": "r²SCAN", "program": "The DFT code and BoltzTraP2 26.3.1", "known_error": "In our tests on 28 metals, its plasma frequencies missed the measured ones by 13% in the median and were mostly too high, most of all in the magnets Fe and FeSn, at 1.7 and 2.6 times the measured."}, "notes": ["BoltzTraP2 interpolated the bands from 1330 irreducible k-points. The sums over the Fermi surface are at 300 K, without spin–orbit coupling. The plasma frequency is Drude's, unscreened. All electrons are taken to have one mean free path λ, which isn't calculated. Correlations that make electrons heavier are left out."], "values": {"plasma_frequency_eV": 1.85, "rms_fermi_velocity_1e5_m_per_s": 2.79, "resistivity_times_mean_free_path_1e-16_ohm_m2": 43.6}, "structure": {"origin_choice": 2, "cell": {"a": 14.565}, "sites": [["Mg", "8a", 0.125, 0.125, 0.125], ["Mg", "16c", 0, 0, 0], ["Mo", "16d", 0.5, 0.5, 0.5], ["Al", "48f", 0.4837, 0.125, 0.125], ["Al", "96g", 0.0588, 0.0588, 0.3238]], "relaxed_in": "r²SCAN", "starting_structure": "a calculated one from the Materials Project"}, "ground_state": {"method": "r²SCAN", "program": "dft", "energy_above_hull_meV_per_atom": 0, "magnetic_order": "none"}, "notes_on_the_results": {"notes": ["On their own k-mesh, these sums have 0.28 states per eV and atom at the Fermi level."]}, "run_times": {"this_property": ["r²SCAN single point with band energies, 14 runs (46 atoms, 4×4×4 k-mesh): from 12 s (bands at 10 k-points) to 2.5 min (bands at 320 k-points) on 16 vCPUs, summing to 16 min.", "BoltzTraP2, band interpolation and Boltzmann transport, 7 runs (46 atoms): from 3 s (12 bands, 20 irreducible k-points) to 40 s (13 bands, 1,330 irreducible k-points) on 4 vCPUs, summing to 71 s.", "Together these used 4.4 vCPU-hours."]}}